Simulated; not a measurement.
{"formula": "SrY2Si3O10", "space_group": "P2_1/m", "property": "electric field gradients and quadrupole couplings", "method": {"name": "r²SCAN", "program": "dft", "known_error": "In our tests on 74 crystals, 83 quadrupole couplings of various elements lay typically 10% from the measured ones, and within 25% four times in five, though small ones can be far off."}, "notes": ["The gradients are for atoms at rest. Vzz is the tensor's principal value of largest size. A coupling is the size of eQVzz/h, for the isotope's tabulated quadrupole moment Q (Stone, IAEA, INDC(NDS)-0833, 2021). A site's number counts its element's sites in the structure's order.", "The remaining notes are on the crystal's structure and ground state.", "The gap in r²SCAN is typically 20 to 30% too narrow, by our tests."], "caution": "Some of these results are doubtful; see the notes after them.", "structure": {"cell": {"a": 5.432, "b": 11.851, "c": 6.819, "beta": 105.75}, "sites": [["Sr", "2e", 0.2293, 0.25, 0.5149], ["Y", "4f", 0.171, 0.5967, 0.184], ["Si", "2e", 0.4092, 0.25, 0.0275], ["Si", "4f", 0.3005, 0.5596, 0.7028], ["O", "2e", 0.1203, 0.25, 0.878], ["O", "2e", 0.6171, 0.25, 0.8968], ["O", "4f", 0.1156, 0.5465, 0.8548], ["O", "4f", 0.1476, 0.6243, 0.4987], ["O", "4f", 0.4213, 0.0605, 0.6696], ["O", "4f", 0.4465, 0.1396, 0.1791]], "relaxed_in": "r²SCAN", "starting_structure": "a guess, made by putting other elements into a known structure and scaling its cell"}, "values": {"sites": {"Sr": {"Vzz_1e21_V_per_m2": 7.95, "asymmetry": 0.88, "isotope": "87Sr", "quadrupole_coupling_size_MHz": 58.6, "highest_NQR_line_MHz": 9.13}, "Y": {"Vzz_1e21_V_per_m2": 9.43, "asymmetry": 0.33}, "Si1": {"Vzz_1e21_V_per_m2": 1.74, "asymmetry": 0.52}, "Si2": {"Vzz_1e21_V_per_m2": 3.37, "asymmetry": 0.68}, "O1": {"Vzz_1e21_V_per_m2": 4.83, "asymmetry": 0.21, "Vzz_axis": "towards a neighbouring Si", "isotope": "17O", "quadrupole_coupling_size_MHz": 2.99, "highest_NQR_line_MHz": 0.89}, "O2": {"Vzz_1e21_V_per_m2": 5.47, "asymmetry": 0.01, "Vzz_axis": "towards a neighbouring Si", "isotope": "17O", "quadrupole_coupling_size_MHz": 3.39, "highest_NQR_line_MHz": 1.02}, "O3": {"Vzz_1e21_V_per_m2": 4.52, "asymmetry": 0.06, "Vzz_axis": "towards a neighbouring Si", "isotope": "17O", "quadrupole_coupling_size_MHz": 2.8, "highest_NQR_line_MHz": 0.84}, "O4": {"Vzz_1e21_V_per_m2": 4.48, "asymmetry": 0.11, "Vzz_axis": "towards a neighbouring Si", "isotope": "17O", "quadrupole_coupling_size_MHz": 2.77, "highest_NQR_line_MHz": 0.829}, "O5": {"Vzz_1e21_V_per_m2": 4.67, "asymmetry": 0.39, "Vzz_axis": "towards a neighbouring Si", "isotope": "17O", "quadrupole_coupling_size_MHz": 2.89, "highest_NQR_line_MHz": 0.844}, "O6": {"Vzz_1e21_V_per_m2": 7.58, "asymmetry": 0.45, "Vzz_axis": "at 23° to its shortest bond (to Si)", "isotope": "17O", "quadrupole_coupling_size_MHz": 4.69, "highest_NQR_line_MHz": 1.36}}}, "ground_state": {"method": "r²SCAN", "program": "dft", "energy_above_hull_meV_per_atom": 9, "magnetic_order": "none"}, "notes_on_the_results": {"notes": ["By Löwdin's projections, O1's p orbital along the axis of Vzz holds 1.63 electrons, and the two across it 1.75 each on average; O2's p orbital along the axis of Vzz holds 1.63 electrons, and the two across it 1.75 each on average; O6's p orbital along the axis of Vzz holds 1.59 electrons, and the two across it 1.79 each on average. These counts move charge from anions to cations, so they compare only between sites with like neighbours, and to about 0.03 electron. In our tests such counts followed large changes of a gradient, but not always those of about 10%.", "Where the asymmetry is near 1, Vzz's sign and axis say little.", "The remaining notes are on the crystal's structure and ground state.", "The crystal lies 9 meV per atom above another structure of this formula, a measured one (COD 9016530) in space group P-1."]}, "run_times": {"this_property": ["r²SCAN single point with electric field gradients (32 atoms, 100 k-points): 13 s on 16 vCPUs (AMD EPYC).", "r²SCAN single point (32 atoms, 100 k-points): 20 s on 16 vCPUs (AMD EPYC).", "Together these used 8.8 vCPU-minutes."]}}